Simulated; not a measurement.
{"formula": "InZr3F15", "space_group": "R-3c", "property": "spin–orbit splittings at the band edges", "method": {"name": "r²SCAN with spin–orbit coupling", "program": "dft", "known_error": "In our tests on 11 semiconductors with no atom heavier than tellurium, r²SCAN's split-off energies were typically 5% under the measured ones (in Carrier and Wei, arXiv:cond-mat/0403409), while its gaps are usually too narrow, and its spin splittings have had only one test against measurement (Sakano et al., arXiv:1205.3005)."}, "notes": ["The bands, and so the gap, were made self-consistent with spin–orbit coupling, with no atom moved.", "The crystal has an inversion, which with time reversal keeps every level twofold, so no band's spins are split.", "The remaining notes are on the crystal's structure and ground state.", "The gap of a halide in r²SCAN is typically 25 to 35% too narrow, by our tests."], "structure": {"cell": {"a": 12.125, "c": 11.135}, "sites": [["In", "6a", 0, 0, 0.25], ["Zr", "18e", 0.4304, 0, 0.25], ["F", "18e", 0.7119, 0, 0.25], ["F", "36f", 0.0513, 0.4753, 0.6236], ["F", "36f", 0.0761, 0.1593, 0.1393]], "relaxed_in": "r²SCAN", "starting_structure": "a calculated one from the Materials Project"}, "values": {"r²SCAN_gap_without_the_coupling_eV": 6.35, "r²SCAN_gap_with_the_coupling_eV": 6.35, "valence_top_at": "Γ", "conduction_bottom_at": "Γ", "valence_spin_splitting_meV": 0, "valence_spin_splitting_coefficient_α_eV_Å": 0, "conduction_spin_splitting_meV": 0, "conduction_spin_splitting_coefficient_α_eV_Å": 0}, "ground_state": {"method": "r²SCAN", "program": "dft", "energy_above_hull_meV_per_atom": 0, "magnetic_order": "none"}, "notes_on_the_results": {"notes": ["Without the coupling, neither edge is a threefold level that lies clear of the other bands, so no split-off energy is given."]}, "run_times": {"this_property": ["r²SCAN+SOC single point with band energies (38 atoms, 3×3×3 k-mesh, with a search for the band edges over many further k-points): 16 s on 16 vCPUs (AMD EPYC)."]}}